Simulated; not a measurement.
{"formula": "Ag2Ni3Cl8", "space_group": "C2/m", "property": "refractive index and optical absorption", "method": {"name": "r²SCAN+U by independent particles, moved to HSE06's gap, without excitons, local fields, phonons or spin–orbit coupling", "program": "dft", "known_error": "We have no test on magnets, and in our tests on 54 other crystals with direct gaps over 1.2 eV, it missed the refractive index measured below the gap by 3% on average."}, "notes": ["In a magnet one shift for all transitions is crude, and those within an ion's own shell, which colour many such crystals, are missing.", "The onsets share the error of HSE06's gap. In our tests on 44 magnetic insulators of 3d metals, HSE06 missed the measured gap, mostly an edge of absorption, by 0.7 eV on average, and was usually too wide.", "The remaining notes are on the crystal's structure and ground state.", "In our tests on five chlorides and bromides, the gap in r²SCAN with a U was up to 1.5 eV too narrow.", "r²SCAN+U can choose the wrong magnetic order, or give one to a crystal that really has none."], "values": {"refractive_index_at_long_wavelengths": 1.92, "electronic_permittivity": 3.68, "refractive_index_at_589_nm": 1.97, "refractive_index_at_589_nm_by_polarisation": {"along b": 1.95, "perpendicular to the ab plane": 1.97, "along a": 1.97}, "birefringence_at_long_wavelengths": 0.016, "birefringence_at_589_nm": 0.02, "abbe_number": 26, "onset_of_direct_absorption_at_1_per_μm_eV": 3.83, "onset_above_band_gap_eV": 0.27, "onset_of_direct_absorption_at_10_per_μm_eV": 4.11, "direct_absorption_at_589_nm_per_μm": 0, "efficiency_of_an_ideal_solar_cell_0.5_μm_thick_by_direct_absorption_percent": 0.3}, "structure": {"cell": {"a": 12.982, "b": 7.106, "c": 6.178, "beta": 102.82}, "sites": [["Ag", "4i", 0.2691, 0, 0.8589], ["Ni", "2a", 0, 0, 0], ["Ni", "4h", 0, 0.2516, 0.5], ["Cl", "4i", 0.1036, 0, 0.3789], ["Cl", "4i", 0.3914, 0, 0.5839], ["Cl", "8j", 0.1073, 0.2352, 0.8753]], "relaxed_in": "r²SCAN+U (U = 2.4 eV on Ni)", "starting_structure": "a calculated one from the Alexandria database"}, "ground_state": {"method": "r²SCAN+U", "program": "dft", "energy_above_hull_meV_per_atom": 26, "magnetic_order": "antiferromagnetic"}, "notes_on_the_results": {"notes": ["Every transition is moved up by 1.18 eV, which makes the least direct gap 3.57 eV, as in HSE06. The band gap in HSE06 is 3.55 eV, and without phonons nothing is absorbed between the two.", "The transition across r²SCAN+U's least direct gap is forbidden or nearly so: its Kane energy 2|p|²/m is under 0.01 eV. The first transition at that point whose mean Kane energy is 1 eV or more lies 2.88 eV higher.", "The polarisations' onsets lie close together: their spread, from where one reaches 1 per μm to where all do, is 0.05 eV.", "Up to 11 eV, the mean ε₂, smoothed by 0.1 eV, has peaks of 1.5 at 4.3 eV, 1.3 at 4.9 eV, 2.2 at 7.1 eV and 4.7 at 9.9 eV."]}, "run_times": {"this_property": ["HSE06 single point with band energies (26 atoms, 18 k-points, bands at 9 k-points, spin-polarised): 89 s on 32 vCPUs (Intel Xeon).", "r²SCAN+U single point with independent-particle optics (26 atoms, 72 k-points, 283 bands, k·p interpolation between the k-points, spin-polarised): 3.2 min on 16 vCPUs (Intel Xeon).", "r²SCAN+U single point with independent-particle optics (26 atoms, 72 k-points, 1 k-point for the optics, 73 empty bands, spin-polarised): 1.7 min on 16 vCPUs (Intel Xeon).", "Together these used 2.1 vCPU-hours."]}}